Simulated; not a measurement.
{"formula": "RbCaHgBr5", "space_group": "C2/c", "property": "relaxed structure and formation energy", "method": {"name": "r²SCAN+rVV10", "program": "dft"}, "notes": ["A learned potential took the relaxation's first steps, and DFT finished it. No distortion of lower symmetry was looked for, except any that an order of spins or orbitals brings, so the crystal may be unstable against one.", "The values with spin–orbit coupling rest on a further run, with no atom moved. All the others leave it out.", "The hull is built from a list of measured and predicted phases of these elements, in the same method. Most of those were relaxed by a learned potential and then loosely by DFT, which in a few left the potential's cell as it was.", "A label such as Br1 counts that element's sites, in the structure's order.", "The formation energy is relative to bcc Rb, fcc Ca, solid Hg and solid Br₂.", "Our list of phases has no other structure of this formula, so none was compared.", "The gap of a halide in r²SCAN+rVV10 is typically 25 to 35% too narrow, by our tests."], "structure": {"cell": {"a": 9.416, "b": 12.544, "c": 10.343, "beta": 111.83}, "sites": [["Rb", "4e", 0, 0.3511, 0.25], ["Ca", "4a", 0, 0, 0], ["Hg", "4e", 0, 0.6838, 0.25], ["Br", "4e", 0, 0.0821, 0.25], ["Br", "8f", 0.1244, 0.2103, 0.6009], ["Br", "8f", 0.1861, 0.4345, 0.9592]], "relaxed_in": "r²SCAN+rVV10", "before_relaxation": {"source": "a calculated one from the Alexandria database", "space_group": "C2/c", "cell": {"a": 9.752, "b": 13.027, "c": 10.654, "beta": 113.29}, "sites": [["Rb", "4e", 0, 0.3394, 0.25], ["Ca", "4a", 0, 0, 0], ["Hg", "4e", 0, 0.6837, 0.25], ["Br", "4e", 0, 0.0751, 0.25], ["Br", "8f", 0.1137, 0.2083, 0.6008], ["Br", "8f", 0.1862, 0.443, 0.9437]]}}, "values": {"formation_energy_eV_per_atom": -1.548, "energy_above_hull_meV_per_atom": 43, "cohesive_energy_eV_per_atom": 2.95, "band_gap_eV": 2.83, "gap_is_direct": true, "least_direct_gap_eV": 2.83, "density_g_per_cm3": 4.25, "volume_Å3_per_atom": 35.44, "magnetic_order": "none", "formation_energy_with_spin_orbit_eV_per_atom": -1.545, "band_gap_with_spin_orbit_eV": 2.73, "least_direct_gap_with_spin_orbit_eV": 2.73, "dimensions_of_bonding": 3, "is_polar": false, "nearest_neighbours_Å": {"Hg–Br": 2.62, "Ca–Br": 2.78, "Rb–Br": 3.37}, "neighbours": {"Rb": "9 Br at 3.37 to 4.14 Å", "Ca": "6 Br (2 at 2.78, 2 at 2.92 and 2 at 2.94 Å) [CaBr₆ octahedron, angles 82 to 98°]", "Hg": "4 Br (2 at 2.62 and 2 at 2.67 Å) [HgBr₄ tetrahedron, angles 96 to 119°]", "Br1": "2 Ca at 2.78 Å (137° apart) and 1 Rb at 3.37 Å", "Br2": "1 Hg at 2.62 Å, 1 Ca at 2.92 Å and 2 Rb at 3.38 and 3.81 Å", "Br3": "1 Hg at 2.67 Å, 1 Ca at 2.94 Å and 2 Rb at 3.49 and 4.14 Å"}, "lowest_mixture_of_other_formulas": [{"formula": "RbCaBr3", "space_group": "Cmcm", "share_of_atoms": 0.625, "formation_energy_eV_per_atom": -2.219, "structure_is_by_analogy": true}, {"formula": "HgBr2", "space_group": "Cmc2_1", "share_of_atoms": 0.375, "formation_energy_eV_per_atom": -0.542, "structure_is_from": "the Materials Project"}], "energy_above_that_mixture_meV_per_atom": 43}, "notes_on_the_results": {"notes": ["Through its 6 Br, Ca shares corners with 2 Ca (Ca–Br–Ca 137°) and 4 Hg. Through its 4 Br, Hg shares corners with 4 Ca. That count leaves out Rb.", "No moments survive from a start with parallel spins.", "The band gap is direct, at Γ."], "on_the_method": {"known_error": "On compounds with a large volume per atom in our tests, it missed measured formation enthalpies by 0.06 eV per atom and volumes by 1.7% on average. Its competing phases and elements may have used any of our builds. Put on one zero, their energies agreed within 0.13 meV per atom in nine of ten, but about one magnetic run in fifty ended in another state."}}, "run_times": {"relaxation_and_ground_state": ["The learned potential PET-MAD, first guess at the structure, which DFT may not use (16 atoms): 17 s on 4 vCPUs (AMD EPYC).", "r²SCAN+rVV10 single point (16 atoms, 18 k-points, spin-polarised): 11 s on 16 vCPUs (Intel Xeon).", "r²SCAN+rVV10 single point (16 atoms, 12 k-points): 18 s on 4 vCPUs (Intel Xeon).", "r²SCAN+rVV10 relaxation, 2 runs (16 atoms): 7 s (84 k-points, 2 steps) and 8 s (18 k-points, 8 steps) on 16 vCPUs (AMD EPYC).", "r²SCAN+rVV10 single point with band energies (16 atoms, 18 k-points, bands at 54 k-points): 8 s on 16 vCPUs (AMD EPYC).", "r²SCAN+rVV10 single point with band energies (16 atoms, 18 k-points, bands at 5 k-points): 21 s on 4 vCPUs (Intel Xeon).", "r²SCAN+rVV10+SOC single point with band energies (16 atoms, 12 k-points, bands at 11 k-points): 10 s on 16 vCPUs (AMD EPYC).", "Together these used 15 vCPU-minutes."]}}